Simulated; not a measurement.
{"formula": "SrHfN2", "space_group": "R-3m", "property": "point defect", "of": {"defect": "interstitial Hf"}, "method": {"name": "r²SCAN supercell at one k-point, searched from several starting structures in PBEsol, corrected for its size, and set against HSE06's band edges", "program": "VASP 6.6.1, with our DFT code for the band edges and the permittivity, and pydefect 0.10.1 for the correction", "known_error": "This sort of defect wasn't checked systematically, but donors' levels deeper than 0.1 eV were 0.4 eV from measured ones on average, and anion vacancies' 0.6 eV; formation energies were 0.5 eV off for Schottky and Frenkel pairs, nearly all in halides, and a like calculation of neutral oxygen vacancies was 0.8 eV off."}, "notes": ["Charges from +4 to +2 were calculated, in a supercell of 64 atoms whose images lie 9.7 Å apart. There, at one mean-value k-point, away from Γ, VASP relaxed six defect structures with PBEsol, and then, with r²SCAN, the best at each charge that the defect held. A relaxation stops, often at its first step in the second functional, once it is predicted to gain under 4 meV more in the first or 8 meV in the second, and that gain is counted. One that runs out of steps may have up to 50 meV left. The size correction (after Kumagai and Oba) uses a static permittivity of 39 to 143 by axis.", "N₂ is taken as no richer than at 1000 K and 1 bar, and all else is at 0 K.", "Only its likeliest places were calculated, so a lower one may have been missed. Only the nearest neighbours are listed, so longer bonds may be left out.", "The remaining notes are on the crystal's structure and ground state.", "A real form can lie above another if it is made at high pressure or temperature. DFT can also misrank two forms, as r²SCAN puts rutile above anatase, and hcp Co above bcc."], "caution": "Some of these results are doubtful; see the notes after them.", "structure": {"cell": {"a": 3.341, "c": 17.712}, "sites": [["Sr", "3a", 0, 0, 0], ["Hf", "3b", 0, 0, 0.5], ["N", "6c", 0, 0, 0.2328]], "relaxed_in": "r²SCAN", "starting_structure": "a calculated one from the Materials Project"}, "values": {"host_band_gap_eV": 1.19, "stable_charges": [4, 3, 2, 1, 0], "further_charges_may_be_stable": true, "transition_levels": [{"charges": "+4/+3", "above_valence_band_eV": 1.17, "below_conduction_band_eV": 0.02, "kind": "shallow donor"}, {"charges": "+3/+2", "above_valence_band_eV": 1.18, "below_conduction_band_eV": 0.01, "kind": "shallow donor"}, {"charges": "+2/+1", "above_valence_band_eV": 1.19, "below_conduction_band_eV": 0.0, "kind": "shallow donor"}, {"charges": "+1/0", "above_valence_band_eV": 1.19, "below_conduction_band_eV": 0.0, "kind": "shallow donor"}], "formation_energy_with_fermi_level_at_valence_band_top_eV": {"+4": 0.95, "+3": 2.12, "+2": 3.3, "+1": 4.48, "0": 5.67}, "formation_energy_with_fermi_level_in_mid_gap_eV": 3.33, "growth_for_these_energies": {"favours_the_defect": "most", "chemical_potentials_from_elements_at_0_K_eV": {"Hf": -1.49}, "in_equilibrium_with": ["elemental Sr", "solid SrHf₂N₃ from our own calculations"]}, "opposite_growth": {"chemical_potentials_from_elements_at_0_K_eV": {"Hf": -3.69}, "in_equilibrium_with": ["N₂ gas at 1000 K and 1 bar", "solid Sr₄HfN₄ from our own calculations"], "adds_to_formation_energy_eV": 2.2}}, "ground_state": {"method": "r²SCAN", "program": "our DFT code", "energy_above_hull_meV_per_atom": 17, "magnetic_order": "none"}, "notes_on_the_results": {"notes": ["Aligned by the mean electrostatic potential, HSE06's valence-band top lies 0.45 eV below r²SCAN's, and its conduction-band bottom 0.09 eV above r²SCAN's, whose gap is 0.65 eV with the supercell's settings. These values leave out spin–orbit coupling, which narrows the ground state's gap by 0.04 eV. Unless it is said below, a deep level stays put while those edges move, so its depth changes by that edge's shift.", "The level (+4/+3) is shallow: no deeper state of its electron was found by a search that began in PBEsol, and a hydrogen-like model with a calculated band mass of 0.29 free-electron masses binds it by roughly 0.016 eV. The level (+3/+2) is shallow: no deeper state of its electron was found by a search that began in PBEsol, and a hydrogen-like model with a calculated band mass of 0.29 free-electron masses binds it by under 0.01 eV. The level (+2/+1) is shallow: no supercell had that charge, and a hydrogen-like model with a calculated band mass of 0.29 free-electron masses binds it by under 0.01 eV. The level (+1/0) is shallow: no supercell had that charge, and a hydrogen-like model with a calculated band mass of 0.29 free-electron masses binds it by under 0.01 eV.", "At a charge of +4, it has 4 N at 1.97 to 2.01 Å.", "From its element at 0 K, whatever else that would form, it costs 1.49 eV less.", "Where Hf has a partly filled d or f shell, its levels are less sure, since r²SCAN misplaces such a shell. No run was made at a charge of +1 and 0, so a deeper state there isn't ruled out. No run was made at a negative charge, since the search stops where PBEsol shows no level of the defect's own for more electrons, so such a state isn't ruled out.", "The remaining notes are on the crystal's structure and ground state.", "The crystal lies 17 meV per atom above another structure of this formula, one from the Materials Project in space group P4/nmm.", "At its size, the gap in r²SCAN is typically 20 to 40% too narrow, by our tests, and can be under half the real one."]}, "run_times": {"this_property": ["Our DFT code, r²SCAN single point (4 atoms, 196 k-points): 7 s on 4 vCPUs (Intel Xeon).", "Our DFT code, HSE06 single point (4 atoms, 256 k-points): 21 s on 16 vCPUs (AMD EPYC).", "Our DFT code, r²SCAN single point with band energies (4 atoms, 432 k-points, bands at 4 k-points): 10 s on 4 vCPUs (Intel Xeon).", "Our DFT code, r²SCAN DFPT Γ-point phonons, permittivity and Born charges with their ground state (4 atoms, 400 k-points, 1,350-point k-mesh for the density and further k-points of its own for the field's response): 3.5 min on 4 vCPUs (AMD EPYC).", "pydefect, finite-size charge corrections, 7 runs: 2 to 3 s each on 4 vCPUs, summing to 17 s.", "Its runs, timed or not, include those on the perfect crystal, and any on an element, but not those behind its hull of competing phases."]}}